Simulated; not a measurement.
{"formula": "Yb4Zr3O12", "space_group": "P1", "property": "electric field gradients and quadrupole couplings", "method": {"name": "r²SCAN", "program": "dft", "known_error": "In our tests on 74 crystals, none a known magnet or with a U, 83 quadrupole couplings lay typically 10% from the measured ones, but small ones can be far off, and in four salts with nearly degenerate d orbitals Fe's Mössbauer splittings were mostly 1.6 to 3 times too large."}, "notes": ["The gradients are for atoms at rest. Vzz is the tensor's principal value of largest size. A coupling is the size of eQVzz/h, for the isotope's tabulated quadrupole moment Q (Stone, IAEA, INDC(NDS)-0833, 2021). A site's number counts its element's sites in the structure's order.", "Spin–orbit coupling is left out, which can move the gradients at and beside Yb. In our tests it moved some heavy elements' by next to nothing, and Bi's in Bi₂Se₃ by over half.", "The gradients are those of the magnetic state, whose order, uneven filling of the orbitals or slight distortion can give a site a gradient or an asymmetry that the structure's symmetry forbids. Where it makes a site's atoms differ, the largest is given. An NQR line leaves out the hyperfine field of that order, which would split it.", "The remaining notes are on the crystal's structure and ground state.", "r²SCAN binds trivalent Yb too weakly, by about 0.6 eV for each Yb atom beyond its usual error, and divalent YbCl₂ by 0.4, in our tests against measurement. It also puts Yb's filled 4f levels too high, which narrows the gap of a compound of divalent Yb or closes it.", "Beside the open 4f shell of trivalent Ce, Eu or Yb, the gap in r²SCAN usually opens at the 4f levels, and was 4 to 8 times too narrow in our tests on five oxides.", "With spin–orbit coupling a gap in r²SCAN is usually too narrow, so it needn't be nearer the real one than the gap without.", "r²SCAN can choose the wrong magnetic order, or give one to a crystal that really has none."], "caution": "Some of these results are doubtful; see the notes after them.", "structure": {"cell": {"a": 6.32, "b": 6.324, "c": 6.322, "alpha": 98.94, "beta": 99.6, "gamma": 99.3}, "sites": [["Yb", "1a", 0, 0, 0], ["Yb", "1a", 0.0912, 0.5521, 0.253], ["Yb", "1a", 0.5333, 0.2975, 0.1729], ["Yb", "1a", 0.7006, 0.8287, 0.4689], ["Zr", "1a", 0.2527, 0.0811, 0.5531], ["Zr", "1a", 0.3922, 0.6933, 0.8616], ["Zr", "1a", 0.781, 0.3898, 0.7235], ["O", "1a", 0.0739, 0.6012, 0.9019], ["O", "1a", 0.2162, 0.2566, 0.2941], ["O", "1a", 0.3198, 0.7654, 0.5444], ["O", "1a", 0.3366, 0.0099, 0.9305], ["O", "1a", 0.4491, 0.3733, 0.7674], ["O", "1a", 0.4681, 0.6344, 0.1755], ["O", "1a", 0.5721, 0.1267, 0.4635], ["O", "1a", 0.7138, 0.7537, 0.8052], ["O", "1a", 0.8158, 0.5067, 0.4418], ["O", "1a", 0.8189, 0.2784, 0.0282], ["O", "1a", 0.9755, 0.1299, 0.6797], ["O", "1a", 0.9852, 0.8737, 0.2987]], "relaxed_in": "r²SCAN", "starting_structure": "a guess, made by putting other elements into another crystal's structure, and relaxing or resizing it with learned potentials"}, "values": {"sites": {"Yb1": {"Vzz_1e21_V_per_m2": null}, "Yb2": {"Vzz_1e21_V_per_m2": null}, "Yb3": {"Vzz_1e21_V_per_m2": null}, "Yb4": {"Vzz_1e21_V_per_m2": null}, "Zr1": {"Vzz_1e21_V_per_m2": 7.16, "asymmetry": 0.47, "isotope": "91Zr", "quadrupole_coupling_size_MHz": 30.5, "highest_NQR_line_MHz": 8.8}, "Zr2": {"Vzz_1e21_V_per_m2": 13.2, "asymmetry": 0.04, "isotope": "91Zr", "quadrupole_coupling_size_MHz": 56.2, "highest_NQR_line_MHz": 16.8}, "Zr3": {"Vzz_1e21_V_per_m2": 10.1, "asymmetry": 0.6, "isotope": "91Zr", "quadrupole_coupling_size_MHz": 42.8, "highest_NQR_line_MHz": 12.1}, "O1": {"Vzz_1e21_V_per_m2": 2.0, "asymmetry": 0.44, "Vzz_axis": "at 89° to its shortest bond (to Zr)", "isotope": "17O", "quadrupole_coupling_size_MHz": 1.24, "highest_NQR_line_MHz": 0.359}, "O2": {"Vzz_1e21_V_per_m2": 2.0, "asymmetry": 0.71, "Vzz_axis": "at 24° to its shortest bond (to Zr)", "isotope": "17O", "quadrupole_coupling_size_MHz": 1.24, "highest_NQR_line_MHz": 0.344}, "O3": {"Vzz_1e21_V_per_m2": -1.83, "asymmetry": 0.74, "Vzz_axis": "at 82° to its shortest bond (to Zr)", "isotope": "17O", "quadrupole_coupling_size_MHz": 1.13, "highest_NQR_line_MHz": 0.313}, "O4": {"Vzz_1e21_V_per_m2": -1.88, "asymmetry": 0.98, "isotope": "17O", "quadrupole_coupling_size_MHz": 1.16, "highest_NQR_line_MHz": 0.308}, "O5": {"Vzz_1e21_V_per_m2": 1.95, "asymmetry": 0.59, "Vzz_axis": "at 81° to its shortest bond (to Zr)", "isotope": "17O", "quadrupole_coupling_size_MHz": 1.21, "highest_NQR_line_MHz": 0.343}, "O6": {"Vzz_1e21_V_per_m2": -1.73, "asymmetry": 0.95, "Vzz_axis": "at 30° to its shortest bond (to Zr)", "isotope": "17O", "quadrupole_coupling_size_MHz": 1.07, "highest_NQR_line_MHz": 0.287}, "O7": {"Vzz_1e21_V_per_m2": 1.98, "asymmetry": 0.45, "Vzz_axis": "at 74° to its shortest bond (to Zr)", "isotope": "17O", "quadrupole_coupling_size_MHz": 1.22, "highest_NQR_line_MHz": 0.354}, "O8": {"Vzz_1e21_V_per_m2": -2.29, "asymmetry": 0.68, "Vzz_axis": "at 31° to its shortest bond (to Zr)", "isotope": "17O", "quadrupole_coupling_size_MHz": 1.42, "highest_NQR_line_MHz": 0.395}, "O9": {"Vzz_1e21_V_per_m2": 1.7, "asymmetry": 0.67, "Vzz_axis": "at 87° to its shortest bond (to Zr)", "isotope": "17O", "quadrupole_coupling_size_MHz": 1.05, "highest_NQR_line_MHz": 0.294}, "O10": {"Vzz_1e21_V_per_m2": 1.75, "asymmetry": 0.21, "Vzz_axis": "at 65° to its shortest bond (to Zr)", "isotope": "17O", "quadrupole_coupling_size_MHz": 1.09, "highest_NQR_line_MHz": 0.323}, "O11": {"Vzz_1e21_V_per_m2": -2.33, "asymmetry": 0.94, "Vzz_axis": "at 75° to its shortest bond (to Zr)", "isotope": "17O", "quadrupole_coupling_size_MHz": 1.44, "highest_NQR_line_MHz": 0.385}, "O12": {"Vzz_1e21_V_per_m2": -1.72, "asymmetry": 0.68, "Vzz_axis": "at 49° to its shortest bond (to Yb)", "isotope": "17O", "quadrupole_coupling_size_MHz": 1.06, "highest_NQR_line_MHz": 0.296}}}, "ground_state": {"method": "r²SCAN", "program": "dft", "energy_above_hull_meV_per_atom": 0, "magnetic_order": "antiferromagnetic", "kind_of_order_is_decided_in_this_method": false}, "notes_on_the_results": {"notes": ["In 10²¹ V/m², Vzz comes out as +9.41 (asymmetry 0.39) at Yb1, −9.33 (asymmetry 0.88) at Yb2, +12.9 (asymmetry 0.37) at Yb3 and +8.81 (asymmetry 0.77) at Yb4. That isn't given as a value, since the f shell may be partly filled, and this calculation can't be relied on for which of its orbitals are filled.", "By Löwdin's projections, O1's p orbital along the axis of Vzz holds 1.65 electrons, and the two across it 1.67 each on average; O11's p orbital along the axis of Vzz holds 1.70 electrons, and the two across it 1.65 each on average; O8's p orbital along the axis of Vzz holds 1.68 electrons, and the two across it 1.66 each on average. These counts move charge from anions to cations, so they compare only between sites with like neighbours, and to about 0.03 electron. In our tests an imbalance of under 0.2 electron followed the gradient poorly.", "Where the asymmetry is near 1, Vzz's sign and axis say little.", "The remaining notes are on the crystal's structure and ground state.", "The magnetic order is undecided, since the lowest states are too close to rank with confidence.", "The ground state's band edges weren't searched for again with spin–orbit coupling, so its gap with that may be too wide."]}, "run_times": {"this_property": ["r²SCAN single point with electric field gradients (38 atoms, 84 k-points, spin-polarised): 13 min on 16 vCPUs (Intel Xeon).", "r²SCAN single point (38 atoms, 84 k-points, spin-polarised): 12 min on 16 vCPUs (Intel Xeon).", "Together these used 6.7 vCPU-hours."]}}